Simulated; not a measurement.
{"material": "amorphous Mg₀.₉La₀.₁O₁.₀₅ on 4H-SiC", "family": "amorphous insulators on GaN and silicon carbide", "design": {"channel": "4H-SiC", "host": "Mg", "guest": "La", "share": 0.1, "nitrogen": 0}, "what": "one cell of amorphous Mg₀.₉La₀.₁O₁.₀₅", "formula": "La6Mg55O64", "method": "Quenched from the melt with the learned potential PET-MAD, which also gave the vibrations, and relaxed with its cell in r²SCAN (our DFT code). The gap with vibrations is from one snapshot, so its difference from the gap at rest is noisy. A gap is at Γ. It passes over one filled level for every 20 anions, and up to as many empty ones that are spread over fewer than ten atoms. The optical permittivity is from r²SCAN in VASP.", "check_against_measurements": {"summary": "Barriers for holes were compared with 18 photoemission values from three groups, mostly of simple oxides on GaN. A change of insulator within one group's values was 0.63 eV off, against 1.03 eV for predicting no change, but among the metal oxides alone it was hardly better than predicting no change. Barriers for electrons failed the same check (1.6 eV off, no better than no change), and oxynitrides, the interface's own dipole and the other properties are unchecked.", "properties": {"barrier for holes": {"bar": "missed, with an error in a change of 0.63 eV, where 0.5 was allowed and predicting no change gives 1.03", "least_change_taken_as_resolved": "0.65 eV"}}, "failed": {"barrier for electrons": "an error in a change of 1.63 eV, against a bar of 0.50 and 1.60 for predicting no change"}}, "known_limit": "Against 12 measured cases on GaN and SiC, ten of this method's conduction edges were within about 0.8 eV, as often high as low. MgO's was about 3 eV too low, and that of an oxide of Al and Ti 1.5 eV too high. So a change in the barrier for electrons between insulators was no better than predicting none.", "caveats": ["By our own rule, a cell is partly crystallised if its cations' strongest Bragg peak is over half a perfect crystal's. Glassy ones have 0.15 to 0.4 of it, and some lie between.", "The hybrid's gaps of these glasses can miss those of real films by about 2 eV either way. Silica's is 9.9 eV against a measured 8.9 (Afanas'ev and Stesmans, 2000), and MgO's barriers on GaN are 2.3 eV for holes and 0.1 for electrons, against a measured 1.2 and 2.8 (Supardan and colleagues, 2019)."], "quench_ps": 13.8, "partly_crystallised": false, "density_g_cm3": 3.346, "optical_permittivity_zz": 3.052, "gap_ev": {"r2scan": 3.378, "hse06": 4.312, "dielectric_dependent_pbe0": 5.751, "dielectric_dependent_pbe0_with_vibrations": 5.483}, "cations": {"La": {"anions_around": 6.833, "median_bond_angstrom": 2.521}, "Mg": {"anions_around": 4.309, "median_bond_angstrom": 1.996}}, "largest_force_left_ev_angstrom": 0.03, "structure_from_learned_potential": {"lattice_angstrom": [[11.646, 0.0, 0.0], [0.0, 11.646, 0.0], [0.0, 0.0, 11.646]], "sites_fractional": [["La", 0.8343, 0.5171, 0.1074], ["O", 0.1679, 0.1646, 0.2401], ["O", 0.1161, 0.1333, 0.9992], ["O", 0.2396, 0.4308, 0.1551], ["Mg", 0.7789, 0.5279, 0.3789], ["O", 0.0439, 0.8072, 0.4872], ["O", 0.6615, 0.6646, 0.326], ["Mg", 0.3002, 0.5968, 0.8823], ["Mg", 0.7462, 0.2561, 0.2935], ["Mg", 0.502, 0.6288, 0.9958], ["Mg", 0.3987, 0.0298, 0.814], ["O", 0.9779, 0.2816, 0.5476], ["O", 0.2259, 0.4174, 0.903], ["La", 0.4057, 0.8625, 0.5361], ["O", 0.6177, 0.5721, 0.0947], ["Mg", 0.911, 0.3486, 0.8931], ["O", 0.3518, 0.2146, 0.0002], ["O", 0.4065, 0.0505, 0.4669], ["O", 0.2247, 0.9034, 0.6375], ["O", 0.5538, 0.747, 0.8903], ["O", 0.8407, 0.197, 0.8952], ["Mg", 0.0595, 0.5398, 0.2423], ["O", 0.8141, 0.8785, 0.3105], ["Mg", 0.9121, 0.9184, 0.4429], ["O", 0.2071, 0.1615, 0.5182], ["Mg", 0.9887, 0.1189, 0.8815], ["Mg", 0.7055, 0.7616, 0.6434], ["O", 0.0421, 0.5858, 0.0688], ["Mg", 0.7217, 0.7472, 0.8829], ["O", 0.4481, 0.492, 0.9185], ["La", 0.4199, 0.3547, 0.7591], ["Mg", 0.286, 0.0894, 0.3625], ["O", 0.2278, 0.9215, 0.3715], ["Mg", 0.5468, 0.6091, 0.4458], ["Mg", 0.9619, 0.188, 0.3576], ["O", 0.4887, 0.0032, 0.6725], ["Mg", 0.5758, 0.4693, 0.2242], ["Mg", 0.6533, 0.4899, 0.6424], ["Mg", 0.6466, 0.7279, 0.1659], ["O", 0.5136, 0.3554, 0.1128], ["Mg", 0.0309, 0.2236, 0.129], ["Mg", 0.0415, 0.4093, 0.448], ["Mg", 0.1254, 0.4414, 0.0353], ["O", 0.4007, 0.0948, 0.2294], ["Mg", 0.9381, 0.6808, 0.4641], ["Mg", 0.273, 0.3239, 0.528], ["O", 0.8042, 0.9888, 0.0553], ["Mg", 0.7194, 0.2486, 0.7853], ["O", 0.071, 0.2411, 0.7863], ["Mg", 0.1188, 0.9699, 0.2432], ["O", 0.6285, 0.1434, 0.1046], ["Mg", 0.3276, 0.5745, 0.61], ["O", 0.1579, 0.7023, 0.877], ["O", 0.8196, 0.7945, 0.5307], ["Mg", 0.6014, 0.4189, 0.9765], ["Mg", 0.8903, 0.7649, 0.2163], ["Mg", 0.693, 0.8102, 0.4036], ["O", 0.7702, 0.4458, 0.9403], ["La", 0.1886, 0.7437, 0.0991], ["O", 0.2421, 0.4323, 0.6532], ["O", 0.0039, 0.8709, 0.1482], ["O", 0.3214, 0.6692, 0.4707], ["Mg", 0.2476, 0.8082, 0.7749], ["O", 0.0205, 0.3626, 0.2879], ["La", 0.9484, 0.8587, 0.7155], ["O", 0.9866, 0.3555, 0.0379], ["Mg", 0.5263, 0.3725, 0.4505], ["Mg", 0.1287, 0.9655, 0.5106], ["O", 0.7945, 0.74, 0.0751], ["O", 0.5407, 0.8613, 0.1241], ["Mg", 0.8139, 0.5402, 0.8073], ["O", 0.77, 0.391, 0.7107], ["O", 0.579, 0.2859, 0.8657], ["O", 0.8012, 0.1597, 0.422], ["O", 0.7152, 0.1256, 0.6692], ["O", 0.5686, 0.9184, 0.3908], ["O", 0.8803, 0.1743, 0.1951], ["O", 0.2278, 0.9441, 0.114], ["O", 0.6896, 0.6252, 0.7407], ["O", 0.916, 0.6206, 0.2975], ["O", 0.7427, 0.4198, 0.2516], ["Mg", 0.5164, 0.6616, 0.7384], ["Mg", 0.7883, 0.1562, 0.0505], ["O", 0.4348, 0.2765, 0.5603], ["Mg", 0.355, 0.1223, 0.6055], ["Mg", 0.9049, 0.8666, 0.0051], ["Mg", 0.2172, 0.2221, 0.8919], ["Mg", 0.1882, 0.7582, 0.4088], ["O", 0.4859, 0.5099, 0.6478], ["O", 0.4613, 0.4941, 0.3484], ["Mg", 0.4407, 0.8492, 0.9744], ["Mg", 0.3025, 0.5471, 0.3431], ["O", 0.9779, 0.4792, 0.7926], ["O", 0.3177, 0.1699, 0.7631], ["O", 0.0031, 0.0253, 0.3523], ["O", 0.9797, 0.0325, 0.6032], ["O", 0.3489, 0.6803, 0.7386], ["Mg", 0.5143, 0.2146, 0.2066], ["O", 0.2099, 0.419, 0.4107], ["Mg", 0.4769, 0.9486, 0.2548], ["Mg", 0.6377, 0.98, 0.0522], ["Mg", 0.1592, 0.9714, 0.9625], ["Mg", 0.1269, 0.4042, 0.767], ["O", 0.1787, 0.651, 0.2799], ["O", 0.5409, 0.0178, 0.9127], ["Mg", 0.9091, 0.4132, 0.6312], ["O", 0.8872, 0.7042, 0.8552], ["Mg", 0.2764, 0.1113, 0.1147], ["O", 0.3037, 0.9181, 0.8893], ["Mg", 0.1879, 0.3278, 0.2733], ["Mg", 0.8542, 0.1529, 0.5774], ["Mg", 0.021, 0.6193, 0.8968], ["La", 0.5966, 0.1006, 0.4867], ["O", 0.5857, 0.2505, 0.3503], ["O", 0.0072, 0.9472, 0.8834], ["O", 0.6571, 0.4781, 0.482], ["O", 0.3557, 0.6965, 0.0187], ["O", 0.5633, 0.7343, 0.5668], ["Mg", 0.3616, 0.3844, 0.0428], ["O", 0.9272, 0.5208, 0.507], ["Mg", 0.0833, 0.1749, 0.6306], ["O", 0.7478, 0.874, 0.7638], ["Mg", 0.5184, 0.1789, 0.9781], ["Mg", 0.8776, 0.0006, 0.2146], ["Mg", 0.6353, 0.0013, 0.762]]}, "structure_after_r2scan": {"lattice_angstrom": [[11.603, 0.076, 0.248], [0.076, 11.478, 0.022], [0.248, 0.022, 11.906]], "sites_fractional": [["La", 0.8296, 0.5209, 0.0986], ["O", 0.157, 0.1591, 0.232], ["O", 0.1088, 0.1256, 0.9944], ["O", 0.23, 0.4263, 0.1512], ["Mg", 0.7604, 0.5396, 0.3586], ["O", 0.042, 0.8088, 0.4909], ["O", 0.649, 0.6703, 0.3206], ["Mg", 0.2987, 0.5998, 0.8864], ["Mg", 0.755, 0.2595, 0.2951], ["Mg", 0.5014, 0.631, 0.9919], ["Mg", 0.3975, 0.035, 0.8155], ["O", 0.9829, 0.2856, 0.5643], ["O", 0.2251, 0.4223, 0.9036], ["La", 0.4021, 0.8651, 0.5377], ["O", 0.6108, 0.5731, 0.0919], ["Mg", 0.9194, 0.3444, 0.8949], ["O", 0.3466, 0.2111, 0.9972], ["O", 0.4104, 0.0534, 0.4685], ["O", 0.2146, 0.8968, 0.6371], ["O", 0.5495, 0.7506, 0.8852], ["O", 0.841, 0.195, 0.8931], ["Mg", 0.052, 0.5313, 0.2519], ["O", 0.8216, 0.8845, 0.3041], ["Mg", 0.9129, 0.9145, 0.4334], ["O", 0.2113, 0.1612, 0.5238], ["Mg", 0.9885, 0.1107, 0.8759], ["Mg", 0.7026, 0.7679, 0.6288], ["O", 0.036, 0.5891, 0.0777], ["Mg", 0.7131, 0.7567, 0.8543], ["O", 0.4484, 0.4919, 0.9191], ["La", 0.4243, 0.3548, 0.7596], ["Mg", 0.2895, 0.0888, 0.3705], ["O", 0.239, 0.9173, 0.3734], ["Mg", 0.5372, 0.6139, 0.4454], ["Mg", 0.9697, 0.1823, 0.3471], ["O", 0.4867, 0.0068, 0.6719], ["Mg", 0.567, 0.4668, 0.2168], ["Mg", 0.6609, 0.4959, 0.6356], ["Mg", 0.6416, 0.7273, 0.1634], ["O", 0.5066, 0.3511, 0.1113], ["Mg", 0.0301, 0.2156, 0.119], ["Mg", 0.0505, 0.4025, 0.4581], ["Mg", 0.1208, 0.444, 0.036], ["O", 0.3964, 0.0987, 0.2321], ["Mg", 0.9411, 0.6761, 0.4677], ["Mg", 0.2816, 0.3232, 0.5292], ["O", 0.8004, 0.9789, 0.0406], ["Mg", 0.7244, 0.2542, 0.7854], ["O", 0.0699, 0.2474, 0.7944], ["Mg", 0.1254, 0.9723, 0.2489], ["O", 0.6245, 0.1374, 0.0981], ["Mg", 0.3307, 0.5765, 0.6159], ["O", 0.1551, 0.7068, 0.889], ["O", 0.8136, 0.7915, 0.5124], ["Mg", 0.5986, 0.4154, 0.9758], ["Mg", 0.8984, 0.7594, 0.2206], ["Mg", 0.6959, 0.8135, 0.3907], ["O", 0.7672, 0.4411, 0.9394], ["La", 0.1878, 0.736, 0.1114], ["O", 0.2474, 0.4316, 0.653], ["O", 0.0067, 0.8727, 0.1422], ["O", 0.328, 0.6651, 0.473], ["Mg", 0.2418, 0.8121, 0.7791], ["O", 0.0173, 0.3577, 0.3026], ["La", 0.955, 0.8638, 0.7089], ["O", 0.9839, 0.3552, 0.0403], ["Mg", 0.5346, 0.3729, 0.4479], ["Mg", 0.1245, 0.9711, 0.5098], ["O", 0.8008, 0.7302, 0.0971], ["O", 0.5352, 0.861, 0.122], ["Mg", 0.8089, 0.5402, 0.8108], ["O", 0.7742, 0.3993, 0.7098], ["O", 0.5789, 0.2836, 0.8662], ["O", 0.8111, 0.1675, 0.423], ["O", 0.7131, 0.1359, 0.6658], ["O", 0.5706, 0.9223, 0.3854], ["O", 0.8798, 0.1634, 0.1884], ["O", 0.2333, 0.9384, 0.1154], ["O", 0.6951, 0.6331, 0.7324], ["O", 0.9101, 0.6165, 0.3102], ["O", 0.7355, 0.4214, 0.2431], ["Mg", 0.5146, 0.665, 0.7362], ["Mg", 0.7855, 0.1517, 0.0448], ["O", 0.4443, 0.2762, 0.5603], ["Mg", 0.3586, 0.1238, 0.6085], ["Mg", 0.9005, 0.8459, 0.9971], ["Mg", 0.2131, 0.2199, 0.8936], ["Mg", 0.19, 0.7552, 0.4174], ["O", 0.4912, 0.5112, 0.6517], ["O", 0.4627, 0.4909, 0.3499], ["Mg", 0.4319, 0.8537, 0.9743], ["Mg", 0.3016, 0.5417, 0.3525], ["O", 0.9794, 0.4857, 0.8025], ["O", 0.315, 0.1747, 0.7623], ["O", 0.0222, 0.0245, 0.3742], ["O", 0.9823, 0.04, 0.6208], ["O", 0.3458, 0.6813, 0.7422], ["Mg", 0.5177, 0.2124, 0.2083], ["O", 0.2177, 0.4037, 0.4069], ["Mg", 0.4753, 0.9489, 0.2564], ["Mg", 0.6328, 0.9755, 0.0427], ["Mg", 0.1522, 0.9609, 0.9709], ["Mg", 0.1318, 0.4101, 0.7703], ["O", 0.1731, 0.6438, 0.2925], ["O", 0.5376, 0.0168, 0.9094], ["Mg", 0.9236, 0.4226, 0.644], ["O", 0.8766, 0.7105, 0.8722], ["Mg", 0.2795, 0.1065, 0.1154], ["O", 0.3, 0.9222, 0.8872], ["Mg", 0.1845, 0.3219, 0.2704], ["Mg", 0.8594, 0.163, 0.5768], ["Mg", 0.0166, 0.6247, 0.9022], ["La", 0.601, 0.1022, 0.4866], ["O", 0.5909, 0.2469, 0.3462], ["O", 0.0099, 0.9378, 0.8777], ["O", 0.6599, 0.4846, 0.4783], ["O", 0.3528, 0.6972, 0.0193], ["O", 0.5562, 0.7351, 0.5695], ["Mg", 0.3574, 0.3828, 0.0407], ["O", 0.9729, 0.5316, 0.5339], ["Mg", 0.0872, 0.1794, 0.6401], ["O", 0.7466, 0.8804, 0.7438], ["Mg", 0.5157, 0.1782, 0.9793], ["Mg", 0.8729, 0.9902, 0.1894], ["Mg", 0.6332, 0.0098, 0.7555]]}, "run_times": ["r²SCAN and HSE06 on the channel's crystal in our DFT code (8 atoms): 8 s on 16 vCPUs (Intel Xeon).", "melt, quench and vibrations of the glass with PET-MAD, 6 runs (125 atoms): 1,093 to 1,283 s each on 4 vCPUs (Intel Xeon).", "r²SCAN relaxation of the glass in our DFT code, 6 runs (125 atoms): 181 to 916 s each on 16 vCPUs (AMD EPYC, Intel Xeon).", "levels of the glass in our DFT code, once with HSE06 and twice with dielectric-dependent PBE0, 6 runs (125 atoms): 374 to 967 s each on 16 vCPUs (AMD EPYC, Intel Xeon).", "melt and quench of the insulator on the channel with PET-MAD, 10 runs (297 atoms): 786 to 1,968 s each on 16 vCPUs (AMD EPYC, Intel Xeon).", "r²SCAN relaxation of the stack in our DFT code, 10 runs (393 atoms): 232 to 644 s each on 16 vCPUs (Intel Xeon)."]}